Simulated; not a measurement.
{"formula": "ZrPdGa5", "space_group": "P4/mmm", "property": "electric field gradients and quadrupole couplings", "method": {"name": "r²SCAN", "program": "our DFT code", "known_error": "In our tests on 74 crystals, 83 quadrupole couplings of various elements lay typically 10% from the measured ones, and within 25% four times in five, though small ones can be far off."}, "notes": ["The gradients are for atoms at rest. Vzz is the tensor's principal value of largest size. A coupling is the size of eQVzz/h, for the isotope's tabulated quadrupole moment Q (Stone, IAEA, INDC(NDS)-0833, 2021). A site's number counts its element's sites in the structure's order.", "The gradient at Pd is what is left of large parts that cancel. In our repeats of gradients over 0.3 × 10²¹ V/m² that passed our other checks, our DFT code's and VASP's sizes differed by over a quarter at 3 of 36 sites of Pd and 12 of 55 of Pt."], "caution": "Some of these results are doubtful; see the notes after them.", "values": {"sites": {"Zr": {"Vzz_1e21_V_per_m2": -4.43, "asymmetry": 0.0, "isotope": "91Zr", "quadrupole_coupling_size_MHz": 18.8, "highest_NQR_line_MHz": 5.65}, "Pd": {"Vzz_1e21_V_per_m2": -0.26, "asymmetry": 0.0, "isotope": "105Pd", "quadrupole_coupling_size_MHz": 4.16, "highest_NQR_line_MHz": 1.25}, "Ga1": {"Vzz_1e21_V_per_m2": 3.98, "asymmetry": 0.0, "Vzz_axis": "along c", "isotope": "69Ga", "quadrupole_coupling_size_MHz": 16.5, "highest_NQR_line_MHz": 8.23}, "Ga2": {"Vzz_1e21_V_per_m2": 10.6, "asymmetry": 0.35, "Vzz_axis": "at right angles to c", "isotope": "69Ga", "quadrupole_coupling_size_MHz": 43.9, "highest_NQR_line_MHz": 22.4}}}, "structure": {"cell": {"a": 4.286, "c": 6.585}, "sites": [["Zr", "1a", 0, 0, 0], ["Pd", "1b", 0, 0, 0.5], ["Ga", "1c", 0.5, 0.5, 0], ["Ga", "4i", 0, 0.5, 0.289]], "relaxed_in": "r²SCAN", "starting_structure": "a calculated one from the Alexandria database"}, "ground_state": {"method": "r²SCAN", "program": "our DFT code", "energy_above_hull_meV_per_atom": 47, "magnetic_order": "none"}, "notes_on_the_results": {"notes": ["By Löwdin's projections, Ga1's p orbital along the axis of Vzz holds 0.66 electrons, and the two across it 0.75 each on average; Ga2's p orbital along the axis of Vzz holds 0.54 electrons, and the two across it 0.76 each on average. These counts move charge from anions to cations, so they compare only between sites with like neighbours, and to about 0.03 electron. In our tests such counts followed large changes of a gradient, but not always those of about 10%.", "At Zr and Pd, a coarser mesh of k-points may change the gradient by up to a quarter, or by 0.04 × 10²¹ V/m² where it is small."]}, "run_times": {"this_property": ["Our DFT code, r²SCAN single point with electric field gradients (7 atoms, 3,200 k-points): 13 s on 16 vCPUs (AMD EPYC).", "Our DFT code, r²SCAN single point with electric field gradients (7 atoms, 1,536 k-points): 21 s on 4 vCPUs (AMD EPYC).", "Our DFT code, r²SCAN single point (7 atoms, 720 k-points): 21 s on 4 vCPUs (AMD EPYC).", "Together these used 6.3 vCPU-minutes."]}}